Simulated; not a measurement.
{"formula": "ZrCrMn", "space_group": "Imma", "property": "Bader charges", "method": {"name": "r²SCAN, with Bader's analysis of the density", "program": "our DFT code", "known_error": "In our tests on over 100 crystals, our DFT code's and VASP's mean charges of an element differed by 0.01 e in the median, and by about 0.3 e at most, in perchlorates, where our DFT code's match a calculation with all the electrons."}, "notes": ["A Bader charge is not an oxidation state: in a salt it's usually smaller, and in an alloy it also counts how the atoms share the space.", "Our own script averages the atoms' charges, and gives any maximum of the density on a bond between two like atoms of a non-metal or metalloid to those atoms.", "Electrons between the atoms, as in an electride, count as an atom's unless the density has a maximum there.", "The remaining notes are on the crystal's structure and ground state.", "r²SCAN puts the magnetic metals Cr, Fe and Co too low in energy beside many of their compounds, so one that has been made can seem unstable, most of all where that element is among its competing phases.", "r²SCAN can give a metal moments that are too large, or that the real one lacks, and can choose the wrong order.", "r²SCAN's large moments on Cr or Mn made several metals' volumes over 5% too large in our tests."], "values": {"mean_charges_e": {"Zr": 1.16, "Cr": -0.42, "Mn": -0.74}, "mean_basin_volumes_Å3": {"Zr": 16.1, "Cr": 16.3, "Mn": 17.2}}, "structure": {"cell": {"a": 5.367, "b": 5.243, "c": 7.054}, "sites": [["Zr", "4e", 0, 0.25, 0.6254], ["Cr", "4c", 0.25, 0.25, 0.25], ["Mn", "4a", 0, 0, 0]], "relaxed_in": "r²SCAN", "starting_structure": "a calculated one from the Alexandria database"}, "ground_state": {"method": "r²SCAN", "program": "our DFT code", "energy_above_hull_meV_per_atom": 48, "magnetic_order": "ferrimagnetic"}, "run_times": {"this_property": ["Our DFT code, r²SCAN single point with Bader charges (6 atoms, 10×10×10 k-mesh, spin-polarised): 26 s on 16 vCPUs (AMD EPYC)."]}}